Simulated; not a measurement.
{"formula": "Sr3Sc2ZrAs6", "space_group": "C2/m", "property": "plasma frequency and Fermi velocity", "method": {"name": "r²SCAN+rVV10", "program": "The DFT code and BoltzTraP2 26.3.1", "known_error": "In our tests on 28 metals, its plasma frequencies missed the measured ones by 13% in the median and were mostly too high, most of all in the magnets Fe and FeSn, at 1.7 and 2.6 times the measured."}, "notes": ["BoltzTraP2 interpolated the bands from 553 irreducible k-points. The sums over the Fermi surface are at 300 K, without spin–orbit coupling. The plasma frequency is Drude's, unscreened. All electrons are taken to have one mean free path λ, which isn't calculated. Correlations that make electrons heavier are left out."], "values": {"plasma_frequency_eV": 3.16, "rms_fermi_velocity_1e5_m_per_s": 4.87, "resistivity_times_mean_free_path_1e-16_ohm_m2": 25.6, "lowest_plasma_frequency_eV": 2.47, "highest_plasma_frequency_eV": 3.46, "resistivity_times_mean_free_path_along_best_axis_1e-16_ohm_m2": 21.4, "resistivity_times_mean_free_path_along_worst_axis_1e-16_ohm_m2": 39.7}, "structure": {"cell": {"a": 7.027, "b": 12.182, "c": 7.386, "beta": 108.54}, "sites": [["Sr", "2a", 0, 0, 0], ["Sr", "4g", 0, 0.3328, 0], ["Sc", "4h", 0, 0.1666, 0.5], ["Zr", "2d", 0, 0.5, 0.5], ["As", "4i", 0.239, 0, 0.7103], ["As", "8j", 0.2356, 0.3344, 0.7102]], "relaxed_in": "r²SCAN+rVV10", "starting_structure": "a calculated one from the Alexandria database"}, "ground_state": {"method": "r²SCAN+rVV10", "program": "dft", "energy_above_hull_meV_per_atom": 89, "magnetic_order": "none"}, "notes_on_the_results": {"notes": ["The plasma frequency is 3.46 eV along a, 3.44 along b and 2.47 normal to the ab plane, with a root mean square of 3.16. On their own k-mesh, these sums have 0.40 states per eV and atom at the Fermi level.", "The resistivity times λ is 21.4 × 10⁻¹⁶ Ω m² along a, 22.0 along b and 39.7 normal to the ab plane, with a harmonic mean of 25.6."]}, "run_times": {"this_property": ["r²SCAN+rVV10 single point with band energies, 5 runs (12 atoms, 160 k-points): from 17 s to 81 s (both of those: bands at 320 k-points) on 16 vCPUs, summing to 3.0 min.", "BoltzTraP2, band interpolation and Boltzmann transport, 3 runs (12 atoms, 6 bands): from 5 s (88 irreducible k-points) to 6 s (553 irreducible k-points) on 4 vCPUs (AMD EPYC), summing to 16 s.", "Together these used 49 vCPU-minutes."]}}